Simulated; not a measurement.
{"formula": "Ba4Ir6O19", "space_group": "I23", "property": "band gap", "method": {"name": "HSE06, without phonons or spin–orbit coupling", "program": "dft", "known_error": "In our one test on a magnet of a 4d or 5d metal HSE06's gap was about 2 eV wider than the measured one, and in 44 magnetic insulators of 3d metals it missed by 0.7 eV on average."}, "notes": ["Whether the gap is direct is judged in the zone of the magnetic cell, which is twice as large as the crystal's primitive cell and folds its bands.", "HSE06 with spin–orbit coupling isn't set up here for magnets.", "Spin–orbit coupling, which is left out, may change this gap.", "An atomic sphere holds only a third to three quarters of a 4d or 5d ion's spin.", "The remaining notes are on the crystal's structure and ground state.", "Without a U, r²SCAN can turn an insulating oxide or halide with moments into a metal.", "The magnetic orders were compared without spin–orbit coupling, which is strong on Ir, and can change which is lowest.", "r²SCAN can give a metal moments that are too large, or that the real one lacks, and can choose the wrong order."], "caution": "Some of these results are doubtful; see the notes after them.", "values": {"band_gap_eV": 0.95, "gap_type": "direct", "least_direct_gap_eV": 0.95, "band_gap_with_spin_orbit_eV": null, "sizes_of_the_largest_moments_within_atomic_spheres_μB": {"Ir": 0.77, "O": 0.23}}, "structure": {"cell": {"a": 9.435}, "sites": [["Ba", "8c", 0.1544, 0.1544, 0.1544], ["Ir", "12e", 0.1597, 0.5, 0], ["O", "2a", 0, 0, 0], ["O", "12d", 0.3634, 0, 0], ["O", "24f", 0.0093, 0.2962, 0.6533]], "relaxed_in": "r²SCAN", "starting_structure": "a guess, made by putting other elements into another crystal's structure, and relaxing or resizing it with learned potentials"}, "ground_state": {"method": "r²SCAN", "program": "dft", "energy_above_hull_meV_per_atom": 0, "band_gap_eV": 0.0, "band_gap_with_spin_orbit_eV": 0.0, "magnetic_order": "antiferromagnetic"}, "notes_on_the_results": {"notes": ["HSE06's state is the lower of two that were found with the d or f orbitals filled differently, by 11 meV per atom.", "HSE06 can hold up moments and open a false gap in a compound of a 4d or 5d metal that is really a metal, as many ruthenates and molybdates are.", "The structure was relaxed as a metal's, since r²SCAN leaves it no gap.", "The remaining notes are on the crystal's structure and ground state.", "Spin–orbit coupling takes the ground state's density of states at the Fermi level from 0.28 to 0.46 per eV per atom.", "By the formula's charges, its Ir has four 5d electrons, and in an octahedron spin–orbit coupling usually leaves such an ion with no moment (J = 0). So the real crystal may well have no moments on Ir, and no order of them. In our tests K₂OsBr₆ and Ba₂YIrO₆ kept their moments even with the coupling, though both are really non-magnetic (Warzanowski et al., doi:10.1103/PhysRevB.108.125120, 2023; and Hammerath et al., arXiv:1707.06027, 2017).", "Spin–orbit coupling takes the ground state's largest spin moment from 0.44 to 0.22 μB."]}, "run_times": {"this_property": ["HSE06 single point with band energies, 3 runs (58 atoms, 4 k-points, spin-polarised): from 21 min to 27 min (both of those: bands at 6 k-points) on 32 vCPUs (AMD EPYC), summing to 74 min.", "PBEsol+U single point, 8 runs (58 atoms, 4 k-points, spin-polarised): 21 to 67 s each on 4 vCPUs (AMD EPYC), summing to 5.6 min.", "PBEsol+U search for the lowest filling of the orbitals (58 atoms, 4 k-points, spin-polarised, light settings): 15 min on 16 vCPUs (AMD EPYC).", "Together these used 43 vCPU-hours."]}}